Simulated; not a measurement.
{"formula": "SrSAt", "space_group": "C2/m", "property": "spin–orbit splittings at the band edges", "method": {"name": "r²SCAN with spin–orbit coupling", "program": "dft", "known_error": "In our tests on 11 semiconductors with no atom heavier than tellurium, r²SCAN's split-off energies were typically 5% under the measured ones (in Carrier and Wei, arXiv:cond-mat/0403409), while its gaps are usually too narrow, and its spin splittings have had only one test against measurement (Sakano et al., arXiv:1205.3005)."}, "notes": ["The bands, and so the gap, were made self-consistent with spin–orbit coupling, with no atom moved.", "The crystal has an inversion, which with time reversal keeps every level twofold, so no band's spins are split.", "Coordinates of k are in the reciprocal axes of the conventional cell.", "The remaining notes are on the crystal's structure and ground state.", "Nearly all the compounds of At from which the hull is built are copies of like elements' compounds, so a missing competing phase is likelier than usual.", "Spin–orbit coupling, left out unless a result names it, is strong in At. In our r²SCAN tests it raised four astatides' formation energies by 0.2 eV per At atom, lowered KAtF₄'s by as much, and narrowed the astatides' gaps by up to 0.9 eV.", "The gap in r²SCAN+rVV10 is typically 20 to 30% too narrow, by our tests.", "With spin–orbit coupling a gap in r²SCAN+rVV10 is usually too narrow, so it needn't be nearer the real one than the gap without."], "values": {"r²SCAN_gap_without_the_coupling_eV": 2.76, "r²SCAN_gap_with_the_coupling_eV": 2.25, "valence_top_at": "zone-boundary point k = (0, 0, 0.5)", "conduction_bottom_at": "near k = (0.25, 0, −0.31)", "valence_spin_splitting_meV": 0, "valence_spin_splitting_coefficient_α_eV_Å": 0, "conduction_spin_splitting_meV": 0, "conduction_spin_splitting_coefficient_α_eV_Å": 0}, "structure": {"cell": {"a": 7.789, "b": 5.206, "c": 11.252, "beta": 104.46}, "sites": [["Sr", "4i", 0.1681, 0, 0.3247], ["S", "4i", 0.4377, 0, 0.5747], ["At", "4i", 0.2568, 0, 0.8482]], "relaxed_in": "r²SCAN+rVV10", "starting_structure": "a guess, made by putting other elements into another crystal's structure, with its cell estimated from like compounds, by learned potentials and a fit to DFT's volumes"}, "ground_state": {"method": "r²SCAN+rVV10", "program": "dft", "energy_above_hull_meV_per_atom": 27, "magnetic_order": "none"}, "notes_on_the_results": {"notes": ["Without the coupling, neither edge is a threefold level that lies clear of the other bands, so no split-off energy is given."]}, "run_times": {"this_property": ["r²SCAN single point, 2 runs (6 atoms): 13 s (42 k-points) and 24 s (192 k-points) on 4 vCPUs (Intel Xeon).", "r²SCAN single point with band energies, 2 runs (6 atoms, 42 k-points): 25 s (bands at 57 k-points) and 37 s (bands at 105 k-points) on 4 vCPUs (Intel Xeon).", "r²SCAN+SOC single point with band energies (6 atoms, 42 k-points, with a search for the band edges over many further k-points): 2.6 min on 16 vCPUs (Intel Xeon).", "Together these used 48 vCPU-minutes."]}}